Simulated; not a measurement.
{"formula": "In3AlAs4", "space_group": "P-43m", "property": "a dopant's or impurity's charge states, levels and formation energy", "of": {"defect": "interstitial N"}, "series": ["Guests between the atoms in In3AlAs4 (P-43m)", "N between the atoms in different crystals"], "results": {"r²SCAN+rVV10": {"method": {"name": "r²SCAN+rVV10 supercell at one k-point, searched from several starting structures in PBEsol, corrected for its size, and set against HSE06's band edges, with the energies of the states that are stable or nearly so from a larger supercell of 96 atoms at four k-points", "program": "VASP 6.6.1 for the supercells and the alignment of the band edges, and our DFT code for the host's permittivities, gap in HSE06 and competing phases, with our own scripts for the search, the relaxations and the size correction", "known_error": "As it's run here, against 10 measured levels of interstitials (all in Si or Ge), this method was 0.08 eV off on average, or 7% of the gap (18% at worst), where guessing mid-gap is 27% off. Any that it didn't find in the gap (2) count as at its edge. That passed our mark. The tests of the method as it's run here weren't blind: the calculation, and our rules for which values count, were refined after results on those cases had been seen, though nothing was fitted to them. Localised holes have come out as much as 0.8 eV too deep, which for Zn in Ga₂O₃ was 108% of the measured depth. Formation energies were checked only for 8 interstitial 3d metals in Si, and were 0.43 eV (16%) from measured ones on average, and mostly too low.", "formation_energies": "They are VASP's, all raised by 0.11 eV, which is our DFT code's difference from it on single points at a charge of −1, each with its own elements. That is because VASP's PAW files here are lighter."}, "values": {"host_band_gap_in_HSE06_eV": 1.04, "stable_charges": [1, 0, -1], "transition_levels": [{"charges": "+1/0", "above_valence_band_eV": null, "below_conduction_band_eV": null}, {"charges": "0/-1", "rests_on": "the carrier's orbital in the distorted cell without it, which avoids self-interaction", "above_valence_band_eV": 0.99, "below_conduction_band_eV": 0.04, "kind": "hole localised at the defect"}], "formation_energy_with_fermi_level_at_valence_band_top_eV": {"+2": 4.49, "+1": 4.3, "0": 4.38, "-1": 5.38}, "formation_energy_with_fermi_level_in_mid_gap_eV": 4.38, "growth_for_these_energies": {"favours_the_defect": "most", "chemical_potentials_from_elements_at_0_K_eV": {"N": -2.13}, "in_equilibrium_with": ["the phases into which the crystal would decompose, in its place", "elemental As", "solid AlAs from the Materials Project", "solid AlN from the Materials Project"]}, "unpaired_electrons": {"+1": 0, "0": 1, "-1": 0}}, "bader_charges": {"method": "Bader's partition of r²SCAN+rVV10's density in our DFT code, on VASP's structures and spins, in units of e. They are usually much smaller than formal charges.", "by_the_cell's_charge": {"+1": {"guest": -1.72, "nearest_neighbours": [{"element": "Al", "count": 1, "mean_charge": 2.17, "in_the_perfect_crystal": 2.08}, {"element": "As", "count": 2, "mean_charge": -0.06, "in_the_perfect_crystal": -1.15}]}, "−1": {"guest": -1.78, "nearest_neighbours": [{"element": "In", "count": 1, "mean_charge": 1.07, "in_the_perfect_crystal": 0.84}, {"element": "Al", "count": 1, "mean_charge": 2.23, "in_the_perfect_crystal": 2.08}, {"element": "As", "count": 1, "mean_charge": -0.14, "in_the_perfect_crystal": -1.15}]}}}, "second_code": {"method": "Our DFT code repeated the stable states in r²SCAN+rVV10 as single points on VASP's structures and spins, with its own PAW files and its own energies of the elements. It then searched each for a lower electronic state, with the spin free and the atoms held. The structures, the band edges, any change in a larger supercell and any hydrogen-like estimate are taken from the first calculation, so those aren't checked. For a localised carrier only the closed shell at its structure was repeated, since its energy is taken from that.", "levels_above_valence_band": {"(0/−1)": {"VASP_eV": 0.99, "dft_eV": 0.98, "difference_as_percent_of_the_gap": -1.0}}, "formation_energy_from_the_elements_in_mid_gap": {"VASP_eV": 2.14, "dft_eV": 2.25, "difference_as_percent": 5.2}, "search_by_charge": {"+1": "It found no state more than 0.05 eV lower.", "−1": "It found no state more than 0.05 eV lower."}}}, "HSE06": {"method": {"name": "HSE06 supercell at one k-point, with the atoms relaxed from where r²SCAN+rVV10 left them after a search in PBEsol, and corrected for its size, with r²SCAN+rVV10's changes of energy in a larger supercell of 96 atoms at four k-points", "program": "Our DFT code, after the semilocal runs in VASP 6.6.1, with our own scripts for the search, the relaxations and the size correction", "known_error": "As it's run here, against 9 measured levels of interstitials (all in Si or Ge), this method was 0.13 eV off on average, or 12% of the gap (28% at worst), where guessing mid-gap is 26% off. Any that it didn't find in the gap (2) count as at its edge. That missed our pass mark, since it lacked over a fifth of the levels. It gave no value for 1 more. The tests of the method as it's run here weren't blind: the calculation, and our rules for which values count, were refined after results on those cases had been seen, though nothing was fitted to them. It usually binds a localised hole less deeply than the study in r²SCAN does."}, "values": {"host_band_gap_eV": 1.04, "stable_charges": [1, 0, -1], "transition_levels": [{"charges": "+1/0", "above_valence_band_eV": 0.3, "below_conduction_band_eV": 0.74}, {"charges": "0/-1", "above_valence_band_eV": 1.0, "below_conduction_band_eV": 0.04}], "capture_of_a_carrier": {"charge_before": 1, "captures": "electron", "zero_phonon_line_eV": 0.74, "relaxation_energy_eV": 1.21, "mean_phonon_energy_meV": null, "huang_rhys_factor": null, "classical_barrier_to_nonradiative_capture_eV": null, "emission_peak_if_radiative_eV": null, "emission_width_at_300_K_eV": null}}}, "DD-RSH-CAM": {"method": {"name": "DD-RSH-CAM supercell at one k-point, with the atoms relaxed from where r²SCAN+rVV10 left them after a search in PBEsol, and corrected for its size, with r²SCAN+rVV10's changes of energy in a larger supercell of 96 atoms at four k-points", "program": "Our DFT code, after the semilocal runs in VASP 6.6.1, with our own scripts for the search, the relaxations and the size correction", "known_error": "As it's run here, against 9 measured levels of interstitials (all in Si or Ge), this method was 0.23 eV off on average, or 20% of the gap (54% at worst), and mostly too high, where guessing mid-gap is 26% off. Any that it didn't find in the gap (2) count as at its edge. That missed our pass mark, since it lacked over a fifth of the levels. It gave no value for 1 more. The tests of the method as it's run here weren't blind: the calculation, and our rules for which values count, were refined after results on those cases had been seen, though nothing was fitted to them. Localised holes have come out over 1 eV too deep, which for Li in MgO is over 150% of the measured depth."}, "values": {"host_band_gap_eV": 1.15, "stable_charges": [1, 0, -1], "transition_levels": [{"charges": "+1/0", "above_valence_band_eV": 0.36, "below_conduction_band_eV": 0.79}, {"charges": "0/-1", "above_valence_band_eV": 1.03, "below_conduction_band_eV": 0.12}], "capture_of_a_carrier": {"charge_before": 1, "captures": "electron", "zero_phonon_line_eV": 0.79, "relaxation_energy_eV": 1.14, "mean_phonon_energy_meV": null, "huang_rhys_factor": null, "classical_barrier_to_nonradiative_capture_eV": null, "emission_peak_if_radiative_eV": null, "emission_width_at_300_K_eV": null}}}}, "agreement": "The functionals r²SCAN+rVV10, HSE06 and DD-RSH-CAM agree that this defect can turn positive (a donor level) or negative (an acceptor level), and that it is stable at a charge of +1, 0 and −1. A level counts here however deep it is, and needn't dope the crystal. Of the levels that can be compared, (0/−1) differs most: r²SCAN+rVV10, HSE06 and DD-RSH-CAM put it 95%, 96% and 90% of the way up their gaps, and differ by 6% of the gap. Levels that aren't settled in r²SCAN+rVV10 are left out of this comparison, and may differ more. These results aren't independent: the hybrids start from r²SCAN+rVV10's structures and spins, or from each other's, and try no other charge, and r²SCAN+rVV10 takes HSE06's band edges.", "formation_energy_from_the_elements_in_mid_gap": {"about": "The guest comes from its element at 0 K, and any atom that it replaces returns to its own, so no compound limits their chemical potentials. The Fermi level is in the middle of HSE06's gap, and each method has its own lowest charge there. The elements have r²SCAN's structures and magnetic orders in each method, but for weak moments and moves worth under 0.05 eV, and any change that r²SCAN found in a larger supercell is added in each. Unless it's noted otherwise, the r²SCAN and rev-vdW-DF2 values are VASP's, shifted by our DFT code's difference from it on single points in r²SCAN. The HSE06 value comes from the same code and supercells as its levels, with no dispersion forces. The rev-vdW-DF2 value comes from single points in VASP on r²SCAN's structures and spins, at each charge within 0.5 eV of the lowest in r²SCAN. HSE06's and rev-vdW-DF2's formation energies haven't been checked against measurements.", "r²SCAN+rVV10": {"program": "VASP, shifted towards our DFT code", "charge": 0, "energy_eV": 2.25}, "HSE06": {"program": "our DFT code", "charge": 0, "energy_eV": 2.66, "by_charge_with_fermi_level_at_valence_band_top_eV": {"+1": 2.36, "0": 2.66, "−1": 3.66}}, "rev-vdW-DF2": {"no_value": "In r²SCAN the state in mid-gap has a localised carrier that this functional isn't expected to hold, so it wasn't run."}, "agreement": {"on_the_sign": "they agree", "spread_eV": 0.41, "spread_as_percent_of_the_mean_size": 17}}, "explaining_quantities": {"about": "These are for the first supercell, and the charges that came out stable, except those whose energy is only an estimate. Each functional relaxes from the last one's structure, and stops once it's predicted to gain under 8 meV more (16 in r²SCAN, after its first step), so distances may be a few hundredths of an Å off its own minimum, or still the last one's. One k-point can split bonds that should be equal, by as much as 6% for a soft centre in a narrow gap, and so a splitting of that size doesn't show a real distortion. A guest's move off its site may be false too. Orbitals are Kohn–Sham ones at the supercell's one k-point, which misses the band edges, and count from that functional's own valence-band top with no correction for the cell's charge, so they aren't transition levels. The nearest atoms needn't all be bonded.", "host_band_edges_on_r²SCAN+rVV10's_structure_with_the_mean_potentials_aligned": {"r²SCAN+rVV10": {"valence_band_top_eV": 0.0, "conduction_band_bottom_eV": 0.74}, "HSE06": {"valence_band_top_eV": -0.17, "conduction_band_bottom_eV": 0.87}}, "host_static_permittivity_in_r²SCAN_principal_values": [13.6, 13.6, 13.6], "r²SCAN+rVV10": {"moments_and_shares": "within VASP's atomic spheres", "by_charge": {"+1": {"nearest_atoms_Å": {"Al": [1.78], "As": [1.89, 1.9, 3.5]}, "largest_move_of_a_host_atom_Å": 0.72, "the_cell's_moment_μB": 0, "highest_filled_orbital": {"eV": -0.09, "percent_on_the_guest": 24}, "lowest_empty_orbital": {"eV": 1.28, "percent_on_the_guest": 10}}, "0": {"nearest_atoms_Å": {"Al": [1.8], "As": [1.81, 3.43], "In": [2.22]}, "largest_move_of_a_host_atom_Å": 0.81, "percent_of_the_trapped_carrier_on_the_guest": 18}, "-1": {"nearest_atoms_Å": {"Al": [1.77], "As": [1.87, 3.39], "In": [2.2]}, "largest_move_of_a_host_atom_Å": 0.85, "the_cell's_moment_μB": 0, "highest_filled_orbital": {"eV": 0.42, "percent_on_the_guest": 20}, "lowest_empty_orbital": {"eV": 2.04, "percent_on_the_guest": 1}}}}, "HSE06": {"moments_and_shares": "Hirshfeld's and Voronoi's, in our DFT code", "by_charge": {"+1": {"nearest_atoms_Å": {"Al": [1.78], "As": [1.88, 1.89, 3.5]}, "largest_move_of_a_host_atom_Å": 0.72, "the_cell's_moment_μB": 0, "highest_filled_orbital": {"eV": -0.18, "percent_on_the_guest": 17}, "lowest_empty_orbital": {"eV": 1.71, "percent_on_the_guest": 7}}, "0": {"nearest_atoms_Å": {"As": [1.79, 3.43], "Al": [1.8], "In": [2.2]}, "largest_move_of_a_host_atom_Å": 0.79, "the_cell's_moment_μB": 1, "moment_on_the_guest_μB": 0.15, "highest_filled_orbital": {"eV": -0.08, "percent_on_the_guest": 25}, "lowest_empty_orbital": {"eV": 1.36, "percent_on_the_guest": 12}}, "-1": {"nearest_atoms_Å": {"Al": [1.77], "As": [1.86, 3.39], "In": [2.19]}, "largest_move_of_a_host_atom_Å": 0.83, "the_cell's_moment_μB": 0, "highest_filled_orbital": {"eV": 0.36, "percent_on_the_guest": 14}, "lowest_empty_orbital": {"eV": 2.41, "percent_on_the_guest": 1}}}}, "DD-RSH-CAM": {"moments_and_shares": "Hirshfeld's and Voronoi's, in our DFT code", "by_charge": {"+1": {"nearest_atoms_Å": {"Al": [1.78], "As": [1.88, 1.89, 3.49]}, "largest_move_of_a_host_atom_Å": 0.72, "the_cell's_moment_μB": 0, "highest_filled_orbital": {"eV": -0.2, "percent_on_the_guest": 15}, "lowest_empty_orbital": {"eV": 1.74, "percent_on_the_guest": 7}}, "0": {"nearest_atoms_Å": {"As": [1.78, 3.43], "Al": [1.79], "In": [2.2]}, "largest_move_of_a_host_atom_Å": 0.78, "the_cell's_moment_μB": 1, "moment_on_the_guest_μB": 0.16, "highest_filled_orbital": {"eV": -0.08, "percent_on_the_guest": 23}, "lowest_empty_orbital": {"eV": 1.41, "percent_on_the_guest": 11}}, "-1": {"nearest_atoms_Å": {"Al": [1.77], "As": [1.86, 3.39], "In": [2.19]}, "largest_move_of_a_host_atom_Å": 0.83, "the_cell's_moment_μB": 0, "highest_filled_orbital": {"eV": 0.36, "percent_on_the_guest": 14}, "lowest_empty_orbital": {"eV": 2.46, "percent_on_the_guest": 1}}}}}, "structure": {"host": {"relaxed_in": "r²SCAN+rVV10", "relaxed_by": "our DFT code", "cell": {"a": 5.973}, "sites": [["In", "3c", 0, 0.5, 0.5], ["Al", "1a", 0, 0, 0], ["As", "4e", 0.2392, 0.2392, 0.2392]], "starting_structure": "an ordered model of a disordered alloy, made by putting other elements into a structure from the Materials Project or the Crystallography Open Database and relaxing it with the learned potential PET-OMat"}, "defect_in_r²SCAN+rVV10": {"supercell_vectors_Å": [[-5.973, -5.973, 5.973], [-5.973, 5.973, 5.973], [-5.973, 0.0, -11.945]], "the_16_nearest_atoms_from_the_guest_by_charge_Å": {"+1": [["Al", -1.78, 0.01, -0.03], ["As", 0.74, 1.28, 1.17], ["As", 0.67, -1.22, -1.28], ["As", -2.78, -1.53, 1.49], ["As", -2.8, 1.56, -1.53], ["In", 2.09, -0.05, 2.99], ["In", 2.1, -3.05, -0.04], ["In", 2.08, 0.09, -3.07], ["In", 2.09, 3.09, -0.18], ["In", -0.98, 2.8, 2.71], ["In", -1.12, -2.74, -2.79], ["As", 3.59, -1.44, 1.37], ["In", -0.94, -2.88, 2.84], ["As", 3.65, 1.51, -1.56], ["In", -1.11, 2.98, -2.98], ["As", 0.29, 1.37, -4.49]], "0": [["Al", 1.22, 0.61, -1.17], ["As", -0.36, -1.73, 0.4], ["In", -1.48, 0.63, 1.52], ["As", -0.04, 1.95, -2.82], ["As", 2.86, 1.95, 0.08], ["In", -1.81, -2.84, -1.44], ["In", 1.5, -2.84, 1.84], ["As", -3.21, 1.91, 0.08], ["As", -0.02, 1.9, 3.25], ["As", 2.65, -0.97, -2.6], ["In", -1.63, 3.43, -1.36], ["In", 1.42, 3.43, 1.67], ["As", -3.15, -1.02, -2.74], ["As", 2.8, -1.02, 3.19], ["As", -3.06, -0.92, 3.12], ["In", -1.57, 0.42, -4.29]], "-1": [["Al", 1.23, 0.51, -1.18], ["As", -0.49, -1.72, 0.55], ["In", -1.48, 0.56, 1.53], ["As", -0.01, 1.86, -2.83], ["As", 2.88, 1.87, 0.06], ["In", -1.67, -2.92, -1.37], ["In", 1.45, -2.9, 1.71], ["As", -3.23, 1.82, 0.08], ["As", -0.01, 1.8, 3.27], ["As", 2.64, -1.11, -2.58], ["In", -1.61, 3.3, -1.36], ["In", 1.41, 3.31, 1.67], ["As", -3.1, -1.14, -2.71], ["As", 2.78, -1.14, 3.16], ["As", -3.11, -0.98, 3.17], ["In", -1.57, 0.33, -4.28]]}}}, "notes": {"on all the methods": ["Charges from +3 to −3 were calculated, in a supercell of 48 atoms whose images lie 10.3 Å apart. There, at one mean-value k-point, away from Γ, VASP relaxed 110 defect structures with PBEsol, and then, with r²SCAN+rVV10, the best at each charge that the defect held. A relaxation stops, often at its first step in the second functional, once it is predicted to gain under 4 meV more in the first or 8 meV in the second (16 after its first step), and that gain is counted. One that runs out of steps may have up to 50 meV left. The size correction (after Kumagai and Oba) uses a static permittivity of 13.6. Of the structures in PBEsol, 48 began from random places, at charges of +2, +1, 0 and −1. Where PBEsol left other forms near the best there, the lowest few were relaxed in r²SCAN+rVV10 too. Last, nine in PBEsol began from the best structure of a nearby charge. That stage found no clearly lower state that is counted. Since the first supercell's size can decide between close structures, one more of them, at a charge of +1, was relaxed in r²SCAN+rVV10 in a larger one too. No clearly lower state came of that.", "Only its likeliest places and some random ones were calculated, so a lower one may have been missed.", "A guest that takes a host atom's site, and leaves that atom between the others, can count as this defect too, but the search often misses such forms. The values aren't compared with those of the two as separate defects, which may cost less.", "Only the nearest neighbours are listed, so longer bonds may be left out.", "Every value leaves out spin–orbit coupling, which in r²SCAN+rVV10 narrows the host's gap by 0.10 eV (14%).", "The host was relaxed with its symmetry kept. On a coarser k-mesh that both codes took, VASP's gap with the supercell's PAW files differs from our DFT code's in HSE06 by −0.013 eV (−1.3%), and in DD-RSH-CAM by −0.074 eV (−6.4%). The conduction-band bottom is set by our DFT code's gap, so depths below it from VASP's cells would change by as much against VASP's own.", "DD-RSH-CAM's share of exact exchange comes from the electronic permittivity in r²SCAN, and wasn't made self-consistent. Fitted to the screening in the random-phase approximation on r²SCAN's bands, its inverse range is 1.17 Å⁻¹.", "The search can still miss a lower structure. In 91 settled defects of a random sample, twelve further random starting structures at each charge that they held lowered the least energy at some Fermi level by over 0.1 eV in 11, in r²SCAN's first supercell. The median of those falls was 0.4 eV (17% of the gap), and the largest 1.9 eV. Counting unstable charges too, 27 of 424 states fell by over 0.1 eV. This record's values include no such further random structures.", "To scale any error here, 0.1 eV is 9.6% of this crystal's gap in HSE06. The tests and other runs of ours that the methods' notes cite mostly used earlier builds of the programs."], "on r²SCAN+rVV10": ["Aligned by the mean electrostatic potential, HSE06's valence-band top lies 0.17 eV below r²SCAN+rVV10's, and its conduction-band bottom 0.12 eV above r²SCAN+rVV10's, whose gap is 0.74 eV with the supercell's settings. Unless it is said below, a deep level stays put while those edges move, so its depth changes by that edge's shift.", "With r²SCAN+rVV10, VASP also relaxed the states that are stable or nearly so in a larger supercell, of 96 atoms whose images lie 14.6 Å apart, and corrected them likewise. That changed their energies by −0.03 eV at +1, −0.02 eV at 0, −0.04 eV at 0 with the hole trapped and 0.00 eV at −1. In that cell they and the perfect crystal were last relaxed with four k-points in place of one, which by itself changed their energies by up to 0.05 eV, except that a state with a trapped or a widely spread carrier kept one, and takes that change from a state without it. One more state was run in that cell, but at a charge of +2, a carrier that was held in the first cell didn't stay localised there by our test, which can be too strict, so its energy is less sure. The results include those changes, while the structures are the first cell's. Any other charge takes the change of the nearest one that was repeated without a trapped carrier. Counting from the valence-band top, the first cell alone gave (+1/0) unsettled at 0.09 eV; (0/−1) at 0.95 eV.", "The level (+1/0) isn't settled, since if the localised hole comes out too deep, it comes out too near the valence band. The crossing (+1/−1) doesn't depend on that, and lies 0.54 eV above the valence-band top. At the level (0/−1) the hole is localised on and around one As (one with 3 In neighbours). Its energy is taken from the orbital that it empties, in the distorted cell with that orbital filled, since r²SCAN would spread it out, and moves with the valence-band top from r²SCAN to HSE06.", "At a charge of −1, it has 1 Al at 1.77 Å, 1 As at 1.87 Å and 1 In at 2.20 Å, and one As atom has moved 0.8 Å away from it. At a charge of +1, it has 1 Al at 1.78 Å and 2 As at 1.89 Å, and one Al atom has moved 0.7 Å away from it. At a charge of 0 the defect has the localised hole. 39% of its orbital is on one As, with 18% on one N nearby. The As's 3 bonds to In, of 2.55 to 2.67 Å, lengthen by between 0.04 and 0.18 Å. The As moves 0.25 Å relative to those neighbours.", "These energies put the crystal 8 meV per atom above its competing phases of other formulas, which is within the functional's error, so it is taken as level with them, which narrows the chemical potentials' range or fixes them. From its element at 0 K, whatever else that would form, it costs 2.13 eV less.", "These numbers aren't settled, and are only for information. With the Fermi level at the valence-band top, the formation energy came out at 5.07 eV at a charge of +3. Counted from the valence-band top, the runs put the level (+1/0) at 0.08 eV.", "With the Fermi level at the valence-band top, the formation energy is 7.49 eV at a charge of −2 and 8.70 eV at −3. By these runs those charges are never stable, and in a larger cell the defect may not keep them.", "N₂ is taken as no richer than at 1000 K and 1 bar, and all else is at 0 K.", "In GaN, two holes that spread as far over their neighbours as this one still came out about 0.2 eV too deep, or 6% of its gap, in the larger supercell. The level (0/−1) lies so near the conduction-band bottom that the charge −1 may not be stable.", "The chemical potentials rest on energies at 0 K in r²SCAN+rVV10, by our DFT code, of the elements, the host and any competing phases, each relaxed within its symmetry and searched for lower magnetic states in small cells. Those phases were picked from lists of known and predicted crystals by earlier calculations and learned potentials' estimates, so one may have been missed. Unmeasured cells that seem to be only the host with a little of the guest weren't counted."], "on HSE06": ["Our DFT code then relaxed the perfect cell and eight of the defect's structures in HSE06, on the same lattice but without dispersion forces. The perfect cell's atoms hardly moved. The valence-band top and the gap of 1.04 eV are HSE06's by our DFT code for the crystal's own cell, whose atoms were relaxed likewise, but on a k-mesh and with its symmetry kept. That hardly changed the gap.", "At each structure's end our DFT code searched for a lower electronic state, with the net spin free. The atoms were held in that search, so it can miss a state that is lower only once they have moved. For the states that count it found none more than 0.03 eV lower.", "With r²SCAN+rVV10, VASP also relaxed the states that are stable or nearly so in a larger supercell, of 96 atoms whose images lie 14.6 Å apart, and corrected them likewise. That changed their energies by −0.03 eV at +1, −0.04 eV at 0 and 0.00 eV at −1. In that cell they and the perfect crystal were last relaxed with four k-points in place of one, which by itself changed their energies by up to 0.05 eV, except that a state with a trapped or a widely spread carrier kept one, and takes that change from a state without it. One more state was run in that cell, but at a charge of +2, a carrier that was held in the first cell didn't stay localised there by our test, which can be too strict, so its energy is less sure. HSE06 wasn't run in that cell, and its energies at those charges are given the same changes. Any other charge takes the change of the nearest one that was repeated without a trapped carrier. Where its own hole is spread and not trapped, that state takes the change of the one without it.", "As the Fermi level rises through the gap, the defect's charge goes from +1 to 0, then −1. (+1/0) lies 0.30 eV above the valence-band top and 0.74 eV below the conduction-band bottom. (0/−1) lies 1.00 eV above the valence-band top and 0.04 eV below the conduction-band bottom.", "Counting from the valence-band top, the study from r²SCAN+rVV10's energies, in the same gap, has (+1/0) unsettled at 0.08 eV; (0/−1) at 0.99 eV. That study's energy at a charge of 0 isn't plain r²SCAN's, whose self-interaction tends to spread a carrier. The trapped hole's energy is taken from its orbital, as calculated in the same structure without that carrier.", "At a charge of −1, it has 1 Al at 1.77 Å, 1 As at 1.86 Å and 1 In at 2.19 Å, and one As atom has moved 0.8 Å away from it. At a charge of 0, with one unpaired electron and 52% of the atoms' spin on one As, it has 1 As at 1.79 Å and 1 Al at 1.80 Å, and one As atom has moved 0.8 Å away from it. At a charge of +1, it has 1 Al at 1.78 Å and 2 As at 1.89 Å, and one Al atom has moved 0.7 Å away from it.", "The defect's own relaxation in HSE06 gained 0.02 eV at +3, 0.01 eV at +2, 0.01 eV at +1, 0.03 eV at 0, 0.01 eV at −1, 0.01 eV at −2 and 0.02 eV at −3. With self-interaction taken out, the study in r²SCAN traps a hole 0.99 eV from the valence-band top, at a charge of 0. Methods can differ by half an eV or more on such a carrier, even on one structure.", "At a charge of +1 the defect can capture an electron from the conduction-band bottom, which frees 0.74 eV. The atoms then rearrange, by 13.7 amu^½ Å in mass-weighted distance, and give 1.21 eV to phonons, which is more than that, so it gives off no light. Of that relaxation, 0.03 eV is the correction for the cell's size, mostly for the ions' polarisation beyond it. The motion and its forces are only those within the cell. An atom moves by 1.5 Å or more, even to the nearest copy of the final structure. Any error in HSE06's gap passes into these energies. So this capture's relaxation probably includes a step from one well to another, which one pair of parabolas doesn't describe, and no phonon energy, Huang–Rhys factor, barrier or width is given. The two charges' structures weren't found in matching places and orientations, and copies that are alike in the crystal can differ in energy in this supercell at its one k-point. So the final state was relaxed again from its copy nearest the initial structure, and ended 0.09 eV higher. The relaxation above is to the state as first found, and is unsure by at least that difference, which is 7% of it. This hybrid's light, as it's calculated here, wasn't checked against measurement. This capture's relaxation rests on one k-point in the first supercell, and has no usable check on more. ", "The level (0/−1) lies so near the conduction-band bottom that the charge −1 may not be stable.", "The search can miss holes that are trapped on separate anions, and the hybrid was given a further start for them only where its notes say so, on one choice of atoms. So a state with several holes may lie lower than any here, by some tenths of an eV or more, which would move or add levels on the valence band's side."], "on DD-RSH-CAM": ["Our DFT code then relaxed the perfect cell and eight of the defect's structures in DD-RSH-CAM, on the same lattice but without dispersion forces. The perfect cell's atoms hardly moved. The valence-band top and the gap of 1.15 eV are DD-RSH-CAM's by our DFT code for the crystal's own cell, whose atoms were relaxed likewise, but on a k-mesh and with its symmetry kept. That hardly changed the gap. DD-RSH-CAM's share of exact exchange falls from 100% at short range to 9% at long range, which is the inverse of the crystal's electronic permittivity, and is half way between at 0.4 Å.", "At each structure's end our DFT code searched for a lower electronic state, with the net spin free. The atoms were held in that search, so it can miss a state that is lower only once they have moved. For the states that count it found none more than 0.03 eV lower.", "With r²SCAN+rVV10, VASP also relaxed the states that are stable or nearly so in a larger supercell, of 96 atoms whose images lie 14.6 Å apart, and corrected them likewise. That changed their energies by −0.03 eV at +1, −0.04 eV at 0 and 0.00 eV at −1. In that cell they and the perfect crystal were last relaxed with four k-points in place of one, which by itself changed their energies by up to 0.05 eV, except that a state with a trapped or a widely spread carrier kept one, and takes that change from a state without it. One more state was run in that cell, but at a charge of +2, a carrier that was held in the first cell didn't stay localised there by our test, which can be too strict, so its energy is less sure. DD-RSH-CAM wasn't run in that cell, and its energies at those charges are given the same changes. Any other charge takes the change of the nearest one that was repeated without a trapped carrier. Where its own hole is spread and not trapped, that state takes the change of the one without it.", "As the Fermi level rises through the gap, the defect's charge goes from +1 to 0, then −1. (+1/0) lies 0.36 eV above the valence-band top and 0.79 eV below the conduction-band bottom. (0/−1) lies 1.03 eV above the valence-band top and 0.12 eV below the conduction-band bottom.", "Counting from the valence-band top, the study from r²SCAN+rVV10's energies, in HSE06's gap of 1.0 eV, has (+1/0) unsettled at 0.08 eV; (0/−1) at 0.99 eV. That puts (0/−1) 0.04 eV below HSE06's conduction-band bottom. That study's energy at a charge of 0 isn't plain r²SCAN's, whose self-interaction tends to spread a carrier. The trapped hole's energy is taken from its orbital, as calculated in the same structure without that carrier.", "At a charge of −1, it has 1 Al at 1.77 Å, 1 As at 1.86 Å and 1 In at 2.19 Å, and one As atom has moved 0.8 Å away from it. At a charge of 0, with one unpaired electron and 52% of the atoms' spin on one As, it has 1 As at 1.78 Å and 1 Al at 1.79 Å, and one As atom has moved 0.8 Å away from it. At a charge of +1, it has 1 Al at 1.78 Å and 2 As at 1.88 Å, and one Al atom has moved 0.7 Å away from it.", "The defect's own relaxation in DD-RSH-CAM gained 0.03 eV at +3, 0.02 eV at +2, 0.02 eV at +1, 0.04 eV at 0, 0.02 eV at −1, 0.01 eV at −2 and 0.03 eV at −3. With self-interaction taken out, the study in r²SCAN traps a hole 0.99 eV from the valence-band top, at a charge of 0. Methods can differ by half an eV or more on such a carrier, even on one structure.", "At a charge of +1 the defect can capture an electron from the conduction-band bottom, which frees 0.79 eV. The atoms then rearrange, by 13.8 amu^½ Å in mass-weighted distance, and give 1.14 eV to phonons, which is more than that, so it gives off no light. Of that relaxation, 0.03 eV is the correction for the cell's size, mostly for the ions' polarisation beyond it. The motion and its forces are only those within the cell. An atom moves by 1.5 Å or more, even to the nearest copy of the final structure. Any error in DD-RSH-CAM's gap passes into these energies. So this capture's relaxation probably includes a step from one well to another, which one pair of parabolas doesn't describe, and no phonon energy, Huang–Rhys factor, barrier or width is given. The two charges' structures weren't found in matching places and orientations, and copies that are alike in the crystal can differ in energy in this supercell at its one k-point. So the final state was relaxed again from its copy nearest the initial structure, and ended 0.09 eV higher. The relaxation above is to the state as first found, and is unsure by at least that difference, which is 8% of it. This hybrid's light, as it's calculated here, wasn't checked against measurement. This capture's relaxation rests on one k-point in the first supercell, and has no usable check on more. ", "The search can miss holes that are trapped on separate anions, and the hybrid was given a further start for them only where its notes say so, on one choice of atoms. So a state with several holes may lie lower than any here, by some tenths of an eV or more, which would move or add levels on the valence band's side."]}, "run_times": ["HSE06 single point, with a search for lower states, in our DFT code, 2 runs (48 to 49 atoms): 777 to 989 s each on 8 vCPUs (Intel Xeon).", "HSE06 relaxation, with a search for lower states, in our DFT code, 10 runs (48 to 49 atoms): 200 to 2,416 s each on 8 vCPUs (AMD EPYC, Intel Xeon).", "HSE06 band edges of the host in our DFT code, 2 runs (8 atoms): 17 to 35 s each on 16 vCPUs (AMD EPYC, Intel Xeon).", "HSE06 relaxation of the host's own cell in our DFT code (8 atoms): 22 s on 8 vCPUs (Intel Xeon).", "DD-RSH-CAM single point, with a search for lower states, in our DFT code, 2 runs (48 to 49 atoms): 572 to 904 s each on 8 vCPUs (Intel Xeon).", "DD-RSH-CAM relaxation, with a search for lower states, in our DFT code, 10 runs (48 to 49 atoms): 270 to 2,374 s each on 8 vCPUs (AMD EPYC, Intel Xeon).", "DD-RSH-CAM band edges of the host in our DFT code, 2 runs (8 atoms): 39 to 48 s each on 16 vCPUs (Intel Xeon).", "DD-RSH-CAM relaxation of the host's own cell in our DFT code (8 atoms): 57 s on 8 vCPUs (Intel Xeon).", "HSE06 single point of a reference in our DFT code (2 atoms): 8 s on 8 vCPUs (AMD EPYC).", "r²SCAN+rVV10 single point, with a search for lower states, in our DFT code, 4 runs (48 to 49 atoms): 88 to 351 s each on 8 vCPUs (Intel Xeon).", "r²SCAN+rVV10 single point of a reference in our DFT code (2 atoms): 3 s on 8 vCPUs (AMD EPYC)."]}